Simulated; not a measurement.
{"formula": "KAg2CuSe2", "space_group": "C2/m", "property": "effective masses", "method": {"name": "r²SCAN without spin–orbit coupling or phonons, as the bare bands' conductivity masses, averaged over each edge's carriers at 300 K", "program": "The DFT code and BoltzTraP2 26.3.1", "known_error": "Our tests don't cover masses that fail their checks, or that are from a gap under 0.1 eV."}, "notes": ["Carrier masses, by BoltzTraP2 on the DFT code's bands in r²SCAN without spin–orbit coupling, whose gap is 0.08 eV. They are averaged over the carriers in all of a band edge's valleys at 300 K, with one relaxation time. Below, k is in the reciprocal axes of the conventional cell. The figures in these notes are only a guide, and aren't given as values.", "The remaining notes are on the crystal's structure and ground state.", "r²SCAN puts Cu's and Ag's filled d levels too high, so such a compound's gap is typically 0.6 to 1.1 eV too narrow, and can close."], "caution": "Some of these results are doubtful; see the notes after them.", "values": {"electron_mass_mₑ": null, "hole_mass_mₑ": null}, "structure": {"cell": {"a": 16.014, "b": 4.215, "c": 8.691, "beta": 111.72}, "sites": [["K", "4i", 0.1287, 0, 0.05], ["Ag", "4i", 0.0648, 0, 0.4255], ["Ag", "4i", 0.3136, 0, 0.571], ["Cu", "4i", 0.3856, 0, 0.3285], ["Se", "4i", 0.2011, 0, 0.7236], ["Se", "4i", 0.4924, 0, 0.7711]], "relaxed_in": "r²SCAN", "starting_structure": "a calculated one, made by putting other elements into a structure from the Materials Project or the Crystallography Open Database and relaxing it with the learned potential PET-OMat"}, "ground_state": {"method": "r²SCAN", "program": "dft", "energy_above_hull_meV_per_atom": 27, "magnetic_order": "none"}, "notes_on_the_results": {"notes": ["Electrons, whose edge lies at Γ: 0.079 mₑ along b, 0.14 at 7° from a and 0.32 at 7° from the normal to the ab plane, with a harmonic mean of 0.13. Their density-of-states mass, with all bands and valleys, is 0.13 mₑ. At the edge's own wavevector, the next band lies 1.35 eV higher. Among the states within 0.1 eV of the edge, that vertical distance falls to about 1.23 eV.", "Holes, whose edge lies at the zone-boundary point k = (1, 0, −0.5): 0.23 mₑ along b, 2.68 at 16° from the normal to the ab plane and 8.11 at 16° from a, with a harmonic mean of 0.62. Their density-of-states mass, with all bands and valleys, is 1.55 mₑ. At the edge's own wavevector, the next band lies 0.59 eV lower. Among the states within 0.1 eV of the edge, that vertical distance falls to about 0.05 eV.", "With a gap under 0.1 eV the masses are unsure, since a slight error in the levels could close it, or change a light mass greatly."]}, "run_times": {"this_property": ["r²SCAN single point with band energies, 6 runs (12 atoms, 200 k-points): from 13 s (bands at 58 k-points) to 35 s (bands at 251 k-points) on 16 vCPUs (Intel Xeon), summing to 2.4 min.", "BoltzTraP2, band interpolation and Boltzmann transport (12 atoms, 3 bands, 669 irreducible k-points): 33 s on 4 vCPUs (AMD EPYC).", "Together these used 40 vCPU-minutes."]}}